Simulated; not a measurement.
{"formula": "U2O3Br4", "space_group": "C2/m", "property": "magnetic ground state among collinear orders", "method": {"name": "r²SCAN+rVV10", "program": "dft", "known_error": "On compounds of Ce, Yb and the actinides in our tests, it told rightly whether a magnet has a net moment or is an antiferromagnet in 29 of 41, and gave moments to 30 of 43 that have no magnetic order. Its competing phases and elements may have used any of our builds. Put on one zero, their energies agreed within 0.13 meV per atom in nine of ten, but about one magnetic run in fifty ended in another state."}, "notes": ["The moments are spins alone, and a site's is that within a sphere whose radius is about 0.4 of its atom's shortest bond.", "The values with spin–orbit coupling rest on a further run, with no atom moved and the spins started along c. All the others leave it out. A small change in an actinide's spin doesn't show that the coupling matters little.", "A partly filled 5f shell has several states in r²SCAN, and a calculation can end in one that is up to 0.1 eV per atom above the lowest, with another gap and another ranking of the magnetic orders.", "The moments on uranium are the spins alone, without the orbital moment, which opposes the spin and is usually as large or larger. The real moments on uranium, and their order, may be quite different, or they may vanish.", "r²SCAN puts the filled 5f levels of uranium too high and the empty ones too low, so the real gap may be much wider than r²SCAN's, as it was by 1.5 to 2 eV in our tests of three dioxides.", "With spin–orbit coupling a gap in r²SCAN+rVV10 is usually too narrow, so it needn't be nearer the real one than the gap without."], "caution": "Some of these results are doubtful; see the notes after them.", "values": {"magnetic_order": "antiferromagnetic", "kind_of_order_is_decided_in_this_method": true, "net_moment_μB_per_formula_unit": 0.0, "site_moments_μB": {"U": [0.91, -0.91]}, "with_spin_orbit": {"sizes_of_spin_moments_μB": {"U": 0.84}}, "without_it_on_the_same_k_points": {"sizes_of_spin_moments_μB": {"U": 0.91}}, "list_of_orders": [{"order": "the ground state's order (spins opposed in all of the U–U pairs at 4.10 Å, all at 4.34 Å and half at 6.79 Å)", "energy_meV_per_magnetic_atom": -10.5}, {"order": "spins opposed in all of the U–U pairs at 4.10 Å, none at 4.34 Å and half at 6.79 Å", "energy_meV_per_magnetic_atom": -10.1}, {"order": "spins opposed in 2/3 of the U–U pairs at 4.10 Å, all at 4.34 Å and half at 6.79 Å", "energy_meV_per_magnetic_atom": -8.1}, {"order": "spins opposed in 2/3 of the U–U pairs at 4.10 Å, none at 4.34 Å and half at 6.79 Å", "energy_meV_per_magnetic_atom": -7.7}, {"order": "parallel spins", "energy_meV_per_magnetic_atom": 0}]}, "structure": {"cell": {"a": 17.37, "b": 4.102, "c": 7.56, "beta": 108.3}, "sites": [["U", "4i", 0.0571, 0, 0.2822], ["O", "2a", 0, 0, 0], ["O", "4i", 0.4456, 0, 0.7091], ["Br", "4i", 0.1035, 0, 0.6832], ["Br", "4i", 0.2052, 0, 0.2488]], "relaxed_in": "r²SCAN+rVV10", "starting_structure": "a calculated one from the Alexandria database"}, "ground_state": {"method": "r²SCAN+rVV10", "program": "dft", "energy_above_hull_meV_per_atom": 35}, "notes_on_the_results": {"notes": ["By their coarse meshes of k-points, the list's energies can be several meV off.", "The crystal's relaxation began in space group P-1 with 9 atoms in the primitive cell, and ended within 0.03 Å of the higher symmetry of space group C2/m.", "Spins are opposed in all of the U–U pairs at 4.10 Å and in all at 4.34 Å. The spins form alternating (−1 1 2) layers, 2.8 Å apart. The pairs that O bridges at over 140° are U–O–U at 4.10 Å (175 to 180°), all opposed.", "This is the lowest state found from 18 collinear starts. The list's distances and energies, per U, are from rougher runs with fewer k-points, on the structure relaxed from parallel spins. With the two compared states relaxed and with the full k-points, this state lies 10.6 meV per U below parallel spins. The list leaves out further states, from −3.0 up."]}}